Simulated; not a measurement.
{"formula": "Y2Sc4Se9", "space_group": "P-3c1", "property": "relaxed structure and formation energy", "method": {"name": "r²SCAN+rVV10", "program": "dft"}, "notes": ["A learned potential took the relaxation's first steps, and DFT finished it. No distortion of lower symmetry was looked for, except any that an order of spins or orbitals brings, so the crystal may be unstable against one.", "The hull is built from a list of measured and predicted phases of these elements, in the same method. Most of those were relaxed by a learned potential and then loosely by DFT, which in a few left the potential's cell as it was.", "In our tests the cohesive energies of 22 transition metals missed by 0.4 eV per atom on average, and a compound carries its elements' errors in proportion.", "A label such as Sc1 counts that element's sites, in the structure's order.", "The formation energy is relative to hcp Y (ferromagnetic in r²SCAN+rVV10, unlike the real metal; the moments lower that metal by about 40 meV per Y atom), hcp Sc (ferromagnetic in r²SCAN+rVV10, unlike the real metal; the moments lower that metal by about 40 meV per Sc atom) and trigonal Se.", "Our list of phases has no other structure of this formula, so none was compared.", "The gap in r²SCAN+rVV10 is typically 20 to 30% too narrow, by our tests."], "structure": {"cell": {"a": 6.867, "c": 18.722}, "sites": [["Y", "4c", 0, 0, 0.1512], ["Sc", "4d", "1/3", "2/3", 0.01], ["Sc", "4d", "1/3", "2/3", 0.3215], ["Se", "6f", 0.3225, 0, 0.25], ["Se", "12g", 0.0201, 0.3717, 0.9172]], "relaxed_in": "r²SCAN+rVV10", "before_relaxation": {"source": "a calculated one from the Alexandria database", "space_group": "P-3c1", "cell": {"a": 6.922, "c": 18.866}, "sites": [["Y", "4c", 0, 0, 0.1515], ["Sc", "4d", "1/3", "2/3", 0.0095], ["Sc", "4d", "1/3", "2/3", 0.322], ["Se", "6f", 0.3222, 0, 0.25], ["Se", "12g", 0.0201, 0.3722, 0.9172]]}}, "values": {"formation_energy_eV_per_atom": -1.996, "energy_above_hull_meV_per_atom": 52, "cohesive_energy_eV_per_atom": 5.32, "band_gap_eV": 1.71, "gap_is_direct": false, "least_direct_gap_eV": 1.78, "density_g_per_cm3": 4.64, "volume_Å3_per_atom": 25.48, "magnetic_order": "none", "dimensions_of_bonding": 3, "is_polar": false, "nearest_neighbours_Å": {"Sc–Se": 2.68, "Y–Se": 2.8}, "neighbours": {"Y": "6 Se (3 at 2.80 and 3 at 2.89 Å) [YSe₆ octahedron, angles 83 to 101°]", "Sc1": "6 Se (3 at 2.68 and 3 at 2.72 Å) [ScSe₆ octahedron, angles 84 to 96°]", "Sc2": "6 Se (3 at 2.68 and 3 at 2.75 Å) [ScSe₆ octahedron, angles 82 to 97°]", "Se1": "2 Sc at 2.68 Å and 2 Y at 2.89 Å", "Se2": "3 Sc (1 at 2.68, 1 at 2.72 and 1 at 2.75 Å) and 1 Y at 2.80 Å"}, "shortest_distances_of_other_pairs_Å": {"Sc–Sc": 3.53, "Y–Y": 3.7, "Y–Sc": 4.0}, "lowest_mixture_of_other_formulas": [{"formula": "Sc2Se3", "space_group": "Fddd", "share_of_atoms": 0.667, "formation_energy_eV_per_atom": -1.976, "structure_is_from": "the Materials Project"}, {"formula": "Y2Se3", "space_group": "Fddd", "share_of_atoms": 0.333, "formation_energy_eV_per_atom": -2.192, "structure_is_from": "the Materials Project"}], "energy_above_that_mixture_meV_per_atom": 52}, "notes_on_the_results": {"notes": ["Through its 6 Se, Y shares a face with 1 Y, edges with 3 Sc, and corners with 9 Sc. Through its 6 Se, Sc1 shares a face with 1 Sc, edges with 3 Sc, and corners with 6 Y and 3 Sc (Sc–Se–Sc 138°). Through its 6 Se, Sc2 shares a face with 1 Sc, edges with 3 Y, and corners with 3 Y and 6 Sc (Sc–Se–Sc 126 to 138°).", "No moments survive from a start with parallel spins.", "The band gap is indirect, from Γ to K. The least direct gap lies at Γ."], "on_the_method": {"known_error": "On compounds with a large volume per atom in our tests, it missed measured formation enthalpies by 0.06 eV per atom and volumes by 1.7% on average. Its competing phases and elements may have used any of our builds. Put on one zero, their energies agreed within 0.13 meV per atom in nine of ten, but about one magnetic run in fifty ended in another state."}}, "run_times": {"relaxation_and_ground_state": ["The learned potential PET-MAD, first guess at the structure, which DFT may not use (30 atoms): 12 s on 4 vCPUs (AMD EPYC).", "r²SCAN+rVV10 single point, 2 runs (30 atoms): 9 s (72 k-points) and 10 s (36 k-points, spin-polarised) on 16 vCPUs (AMD EPYC).", "r²SCAN+rVV10 relaxation (30 atoms, 36 k-points, 5 steps): 24 s on 16 vCPUs (Intel Xeon).", "r²SCAN+rVV10 single point with band energies, 2 runs (30 atoms, 36 k-points): 11 s (bands at 6 k-points) and 14 s (bands at 15 k-points) on 16 vCPUs.", "Together these used 19 vCPU-minutes."]}}